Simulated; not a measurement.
{"formula": "FeRuSi2", "space_group": "Pmma", "property": "plasma frequency and Fermi velocity", "method": {"name": "r²SCAN", "program": "The DFT code and BoltzTraP2 26.3.1", "known_error": "In our tests on 28 metals, its plasma frequencies missed the measured ones by 13% in the median and were mostly too high, most of all in the magnets Fe and FeSn, at 1.7 and 2.6 times the measured."}, "notes": ["BoltzTraP2 interpolated the bands from 6732 irreducible k-points. The sums over the Fermi surface are at 300 K, without spin–orbit coupling. The plasma frequency is Drude's, unscreened. All electrons are taken to have one mean free path λ, which isn't calculated. Correlations that make electrons heavier are left out.", "The remaining notes are on the crystal's structure and ground state.", "r²SCAN puts the magnetic metals Cr, Fe and Co too low in energy beside many of their compounds, so one that has been made can seem unstable, most of all where that element is among its competing phases."], "structure": {"cell": {"a": 4.009, "b": 2.84, "c": 7.973}, "sites": [["Fe", "2e", 0.25, 0, 0.1192], ["Ru", "2e", 0.25, 0, 0.6309], ["Si", "2f", 0.25, 0.5, 0.3619], ["Si", "2f", 0.25, 0.5, 0.8857]], "relaxed_in": "r²SCAN", "starting_structure": "a calculated one from the Alexandria database"}, "values": {"plasma_frequency_eV": 3.77, "rms_fermi_velocity_1e5_m_per_s": 7.99, "resistivity_times_mean_free_path_1e-16_ohm_m2": 29.8, "lowest_plasma_frequency_eV": 3.33, "highest_plasma_frequency_eV": 4.06, "resistivity_times_mean_free_path_along_best_axis_1e-16_ohm_m2": 26.7, "resistivity_times_mean_free_path_along_worst_axis_1e-16_ohm_m2": 37.1}, "ground_state": {"method": "r²SCAN", "program": "dft", "energy_above_hull_meV_per_atom": 62, "magnetic_order": "none"}, "notes_on_the_results": {"notes": ["The plasma frequency is 4.06 eV along a, 3.88 along b and 3.33 along c, with a root mean square of 3.77. On their own k-mesh, these sums have 0.097 states per eV and atom at the Fermi level.", "The resistivity times λ is 26.7 × 10⁻¹⁶ Ω m² along a, 27.6 along b and 37.1 along c, with a harmonic mean of 29.8."]}, "run_times": {"this_property": ["r²SCAN single point with band energies (8 atoms, 512 k-points, bands at 150 k-points): 22 s on 4 vCPUs (Intel Xeon).", "r²SCAN single point with band energies, 12 runs (8 atoms, 512 k-points): from 8 s (bands at 368 k-points) to 30 s (bands at 1,683 k-points) on 16 vCPUs (Intel Xeon), summing to 3.4 min.", "BoltzTraP2, band interpolation and Boltzmann transport, 4 runs (8 atoms): from 8 s (5 bands, 150 irreducible k-points) to 44 s (6 bands, 2,536 irreducible k-points) on 4 vCPUs (Intel Xeon), summing to 80 s.", "BoltzTraP2, band interpolation and Boltzmann transport (8 atoms, 6 bands, 6,732 irreducible k-points): 2.8 min on 32 vCPUs (AMD EPYC).", "Together these used 2.5 vCPU-hours."]}}